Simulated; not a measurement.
{"formula": "V6Cr5Ge", "space_group": "Immm", "property": "plasma frequency and Fermi velocity", "method": {"name": "r²SCAN", "program": "The DFT code and BoltzTraP2 26.3.1", "known_error": "In our tests on 28 metals, its plasma frequencies missed the measured ones by 13% in the median and were mostly too high, most of all in the magnets Fe and FeSn, at 1.7 and 2.6 times the measured."}, "notes": ["BoltzTraP2 interpolated the bands from 578 irreducible k-points. The sums over the Fermi surface are at 300 K, without spin–orbit coupling. The plasma frequency is Drude's, unscreened. All electrons are taken to have one mean free path λ, which isn't calculated. Correlations that make electrons heavier are left out.", "These are the figures of the magnetic order that is given, and can change much with that order.", "The remaining notes are on the crystal's structure and ground state.", "r²SCAN puts the magnetic metals Cr, Fe and Co too low in energy beside many of their compounds, so one that has been made can seem unstable, most of all where that element is among its competing phases.", "r²SCAN can give a metal moments that are too large, or that the real one lacks, and can choose the wrong order."], "structure": {"cell": {"a": 4.16, "b": 5.934, "c": 12.502}, "sites": [["V", "4g", 0, 0.236, 0], ["V", "8l", 0, 0.2549, 0.3302], ["Cr", "2b", 0, 0.5, 0.5], ["Cr", "4i", 0, 0, 0.1685], ["Cr", "4j", 0.5, 0, 0.339], ["Ge", "2c", 0.5, 0.5, 0]], "relaxed_in": "r²SCAN", "starting_structure": "a calculated one from the Alexandria database"}, "values": {"plasma_frequency_eV": 3.17, "rms_fermi_velocity_1e5_m_per_s": 2.59, "resistivity_times_mean_free_path_1e-16_ohm_m2": 13.6, "lowest_plasma_frequency_eV": 2.89, "highest_plasma_frequency_eV": 3.67, "resistivity_times_mean_free_path_along_best_axis_1e-16_ohm_m2": 9.98, "resistivity_times_mean_free_path_along_worst_axis_1e-16_ohm_m2": 16.8, "spin_polarisation_of_current_percent": -31}, "ground_state": {"method": "r²SCAN", "program": "dft", "energy_above_hull_meV_per_atom": 71, "magnetic_order": "ferrimagnetic"}, "notes_on_the_results": {"notes": ["The plasma frequency is 3.67 eV along b, 2.90 along a and 2.89 along c, with a root mean square of 3.17.", "The resistivity times λ is 9.98 × 10⁻¹⁶ Ω m² along b, 16.4 along a and 16.8 along c, with a harmonic mean of 13.6.", "The mean plasma frequency is 1.87 eV for the majority spin and 2.57 eV for the minority spin, which add in squares. In these sums the two spins have 0.23 and 0.51 states per eV and atom, with root-mean-square velocities of 2.72 and 2.52 × 10⁵ m/s. With one relaxation time, the current's spin polarisation is 31%, in favour of the minority spin."]}, "run_times": {"this_property": ["r²SCAN single point with band energies, 5 runs (12 atoms, 560 k-points, spin-polarised): from 20 s (bands at 93 k-points) to 55 s (bands at 578 k-points) on 16 vCPUs (AMD EPYC), summing to 3.2 min.", "BoltzTraP2, band interpolation and Boltzmann transport, 3 runs (12 atoms, 19 bands): from 7 s (578 irreducible k-points) to 12 s (249 irreducible k-points) on 4 vCPUs (AMD EPYC), summing to 30 s.", "Together these used 54 vCPU-minutes."]}}